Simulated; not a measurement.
{"formula": "Ni3Ru2Pt4", "space_group": "C2/m", "property": "Mössbauer parameters", "of": {"nucleus": "99Ru"}, "method": {"name": "r²SCAN", "program": "dft", "known_error": "In our tests its isomer shifts missed 11 measured ones by 0.06 mm/s on average, of a range of 1.9."}, "notes": ["The parameters are for atoms at rest. Velocities are for the γ ray of 89.4 keV. The coupling is eQVzz, for the excited level's tabulated quadrupole moment Q of +231 mb (Stone, IAEA, INDC(NDS)-0833, 2021).", "The hyperfine field rests on the calculated magnetic order, leaves out its orbital and dipolar parts, which can be as large, and isn't given as a value. In our tests on two oxides, with parallel spins, it was 0.9 and 2.9 times the measured one.", "The isomer shift is against Ru metal, from the density at the nucleus by a straight line that is fitted to the measured shifts of 11 sites. Four of those are complex ions, which we calculated in salts of our own choice. We haven't compared this nucleus's calculated couplings with measured ones.", "Spin–orbit coupling is left out, which can move the gradients at and beside Pt. In our tests it moved some heavy elements' by next to nothing, and Bi's in Bi₂Se₃ by over half.", "The gradients are those of the magnetic state, whose order, uneven filling of the orbitals or slight distortion can give a site a gradient or an asymmetry that the structure's symmetry forbids.", "Where the asymmetry is near 1, the signs and Vzz's axis say little.", "The remaining notes are on the crystal's structure and ground state.", "The magnetic orders were compared without spin–orbit coupling, which is strong on Ru, and can change which is lowest.", "r²SCAN can give a metal moments that are too large, or that the real one lacks, and can choose the wrong order."], "caution": "The crystal's structure or ground state is in some doubt; see the notes after the results.", "structure": {"cell": {"a": 8.478, "b": 3.795, "c": 7.986, "beta": 109.15}, "sites": [["Ni", "2a", 0, 0, 0], ["Ni", "4i", 0.3322, 0, 0.4476], ["Ru", "4i", 0.3277, 0, 0.7673], ["Pt", "4i", 0.0076, 0, 0.3352], ["Pt", "4i", 0.3342, 0, 0.1112]], "relaxed_in": "r²SCAN", "starting_structure": "a calculated one from the Alexandria database"}, "values": {"sites": {"Ru": {"isomer_shift_mm_per_s": -0.28, "quadrupole_coupling_mm_per_s": 0.13, "Vzz_1e21_V_per_m2": 1.66, "asymmetry": 0.96, "Vzz_axis": "along a", "contact_hyperfine_field_T": null}}}, "ground_state": {"method": "r²SCAN", "program": "dft", "energy_above_hull_meV_per_atom": 102, "magnetic_order": "ferromagnetic", "kind_of_order_is_decided_in_this_method": false}, "notes_on_the_results": {"notes": ["At Ru the calculation gives a contact hyperfine field of −31.2 T, counted as positive along the crystal's net spin moment.", "By Löwdin's projections, Ru's d orbitals hold 7.28 electrons, and dxy + dx²−y² − (dxz + dyz)/2 − dz² is +0.14, with z along the axis of Vzz. These counts move charge from anions to cations, so they compare only between sites with like neighbours, and to about 0.03 electron. A positive imbalance makes Vzz more positive, but uneven p orbitals, which aren't counted, often outweigh it.", "The remaining notes are on the crystal's structure and ground state.", "The magnetic order is undecided, since the lowest states are too close to rank with confidence."]}, "run_times": {"this_property": ["r²SCAN single point with electric field gradients, 2 runs (9 atoms, spin-polarised): 3.2 min (3,456 k-points) and 3.4 min (1,701 k-points) on 16 vCPUs.", "r²SCAN single point (9 atoms, 784 k-points, spin-polarised): 65 s on 16 vCPUs (AMD EPYC).", "Together these used 2.0 vCPU-hours."]}}